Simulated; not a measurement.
{"formula": "C2H6OS", "space_group": "P2_1/c", "property": "relaxed structure and formation energy", "method": {"name": "r²SCAN+rVV10", "program": "dft", "known_error": "On molecular and organic crystals with hydrogen in our tests, none with a Hubbard U, it put 14 formation energies 0.1 eV per atom below their measured enthalpies, and made volumes 5% too small, on average. Its competing phases and elements may have used any of our builds. Put on one zero, their energies agreed within 0.13 meV per atom in nine of ten, but about one magnetic run in fifty ended in another state."}, "notes": ["The hull is built from a list of measured and predicted phases of these elements, in the same method. Most of those were relaxed by a learned potential and then loosely by DFT, which in a few left the potential's cell as it was.", "The formation energy leaves out zero-point energy, which matters with so much hydrogen.", "The cohesive energy is relative to free atoms, and not to free molecules.", "An organic compound can lie far above the hull and still keep, since its bonds change only over high barriers.", "The groups are judged by their atoms' distances, and leave out bonds to metals.", "A label such as C1 counts that element's sites, in the structure's order.", "The formation energy is relative to graphite, H₂ molecules, O₂ molecules and orthorhombic S₈.", "Our list of phases has no other structure of this formula, so none was compared.", "In a crystal of molecules, the gap in r²SCAN+rVV10 was typically 35 to 45% narrower than by G₀W₀ in our tests."], "structure": {"cell": {"a": 5.199, "b": 6.662, "c": 10.977, "beta": 94.75}, "sites": [["C", "4e", 0.1812, 0.069, 0.3728], ["C", "4e", 0.2082, 0.669, 0.4088], ["H", "4e", 0.0026, 0.17, 0.0993], ["H", "4e", 0.0281, 0.5505, 0.1347], ["H", "4e", 0.2354, 0.1972, 0.3187], ["H", "4e", 0.2591, 0.0811, 0.4681], ["H", "4e", 0.2807, 0.5244, 0.3804], ["H", "4e", 0.2841, 0.707, 0.5017], ["O", "4e", 0.394, 0.1305, 0.6684], ["S", "4e", 0.3168, 0.6464, 0.8051]], "relaxed_in": "r²SCAN+rVV10", "before_relaxation": {"source": "a measured one, of the deuterated compound, from the Crystallography Open Database", "space_group": "P2_1/c", "cell": {"a": 5.221, "b": 6.753, "c": 11.212, "beta": 94.85}, "sites": [["C", "4e", 0.1801, 0.0676, 0.3739], ["C", "4e", 0.2062, 0.6715, 0.4071], ["H", "4e", 0.0005, 0.1746, 0.1006], ["H", "4e", 0.0238, 0.5502, 0.1349], ["H", "4e", 0.2418, 0.1934, 0.3224], ["H", "4e", 0.2619, 0.0764, 0.4659], ["H", "4e", 0.2805, 0.5299, 0.3765], ["H", "4e", 0.2867, 0.7059, 0.4974], ["O", "4e", 0.3972, 0.1302, 0.6681], ["S", "4e", 0.3185, 0.6472, 0.8037]]}}, "values": {"formation_energy_eV_per_atom": -0.296, "energy_above_hull_meV_per_atom": 153, "cohesive_energy_eV_per_atom": 3.83, "band_gap_eV": 4.55, "gap_is_direct": true, "least_direct_gap_eV": 4.55, "density_g_per_cm3": 1.37, "volume_Å3_per_atom": 9.47, "magnetic_order": "none", "covalent_groups_of_non_metals_per_formula_unit": {"C2H6OS": 1}, "dimensions_of_bonding": 0, "is_polar": false, "nearest_neighbours_Å": {"C–H": 1.09, "O–S": 1.51}, "neighbours": {"C1 and C2": "3 H at 1.09 Å and 1 S at 1.79 to 1.80 Å", "H1, H2, H3, H4, H5 and H6": "1 C at 1.09 Å", "O": "1 S at 1.51 Å", "S": "1 O at 1.51 Å and 2 C at 1.79 and 1.80 Å"}, "lowest_mixture_of_other_formulas": [{"formula": "CH4", "space_group": "I-43m", "share_of_atoms": 0.5, "formation_energy_eV_per_atom": -0.258, "structure_is_from": "the Materials Project"}, {"formula": "H2O", "space_group": "R-3", "share_of_atoms": 0.3, "formation_energy_eV_per_atom": -1.067, "structure_is_from": "the Materials Project"}, {"formula": "C", "share_of_atoms": 0.1}, {"formula": "S", "share_of_atoms": 0.1}], "energy_above_that_mixture_meV_per_atom": 153}, "measured": ["Measured at 2 K: a = 5.221 Å, b = 6.753 Å, c = 11.212 Å and β = 94.85° (Ibberson, Acta Crystallographica C, 2005; COD 2014979). That crystal had deuterium in place of hydrogen. The relaxed volume is 3.8% smaller. In the measured cell, the relaxed fractional coordinates put every atom within 0.06 Å of its measured place.", "Measured: volume 9.85 Å³/atom (2 K, diffraction)."], "notes_on_the_results": {"notes": ["DFT reaches this structure both by itself and after a learned potential has taken the relaxation's first steps. No distortion of lower symmetry was looked for, except any that an order of spins or orbitals brings, so the crystal may be unstable against one.", "The strongest bonds, judged by their lengths, form separate C₂H₆OS groups, and the shortest contact between those is H–O at 2.22 Å. Between atoms other than H it is C–O at 3.27 Å.", "The relaxed crystal is itself among the listed phases, and the Materials Project or the COD lists a sample in its space group.", "No moments survive from a start with parallel spins.", "The band gap is direct, at Γ."]}, "run_times": {"relaxation_and_ground_state": ["The learned potential PET-MAD, first guess at the structure, which DFT may not use (40 atoms): 17 s on 4 vCPUs (Intel Xeon).", "r²SCAN+rVV10 single point, 2 runs (40 atoms, 24 k-points, spin-polarised): 6 to 7 s each on 16 vCPUs (AMD EPYC).", "r²SCAN+rVV10 relaxation, 5 runs (40 atoms): from 7 s (30 k-points, 2 steps) to 19 s (24 k-points, 15 steps) on 16 vCPUs, summing to 60 s.", "r²SCAN+rVV10 single point with band energies, 2 runs (40 atoms, 30 k-points): 5 s (bands at 5 k-points) and 9 s (bands at 81 k-points) on 16 vCPUs (AMD EPYC).", "Together these used 24 vCPU-minutes."]}}